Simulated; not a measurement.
{"formula": "FePdPt2", "space_group": "P4/mmm", "property": "band gap", "method": {"name": "HSE06, without phonons or spin–orbit coupling", "program": "dft", "known_error": "In our tests HSE06 closed several narrow gaps, of up to 0.3 eV, and an optical one of 0.75 eV. A zero can also be false where the real crystal has a lower symmetry."}, "notes": ["The remaining notes are on the crystal's structure and ground state.", "r²SCAN can give a metal moments that are too large, or that the real one lacks, and can choose the wrong order."], "caution": "The crystal's structure or ground state is in some doubt; see the notes after the results.", "structure": {"cell": {"a": 2.741, "c": 7.73}, "sites": [["Fe", "1a", 0, 0, 0], ["Pd", "1b", 0, 0, 0.5], ["Pt", "2h", 0.5, 0.5, 0.2334]], "relaxed_in": "r²SCAN", "starting_structure": "a calculated one from the Alexandria database"}, "values": {"band_gap_eV": 0.0}, "ground_state": {"method": "r²SCAN", "program": "dft", "energy_above_hull_meV_per_atom": 0, "band_gap_eV": 0.0, "band_gap_with_spin_orbit_eV": 0.0, "magnetic_order": "ferromagnetic", "kind_of_order_is_decided_in_this_method": false}, "notes_on_the_results": {"notes": ["Neither spin has a gap at the Fermi level in HSE06.", "The remaining notes are on the crystal's structure and ground state.", "The magnetic order is undecided, since the lowest states are too close to rank with confidence."]}, "run_times": {"this_property": ["HSE06 single point with band energies (4 atoms, 288 k-points, bands at 7 k-points, spin-polarised): 3.9 min on 16 vCPUs (AMD EPYC).", "HSE06 single point (4 atoms, 288 k-points, spin-polarised): 65 s on 16 vCPUs (AMD EPYC).", "Together these used 79 vCPU-minutes."]}}